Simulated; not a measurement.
{"formula": "Cs5TaS4Br2", "space_group": "Amm2", "property": "orbital make-up of the electronic states", "method": {"name": "r²SCAN+rVV10, with Löwdin's projections of the states", "program": "our DFT code", "known_error": "In our tests on 61 crystals, our DFT code and VASP agreed within 0.05 eV on a centre and 1 point on a share nine times in ten, but another choice of orbitals often changes a share by 10 to 60% of itself, and typically moves a centre by 0.1 eV, or by 0.3 for an early metal's d and 0.7 for a metal's p."}, "notes": ["Our DFT code projects the states on free atoms' orbitals, made orthogonal by Löwdin's method, and our own script averages over energy, so counts and shares are approximate.", "A shell's centre is the mean energy of the middle 80% of its filled states, over all its element's atoms, and its marks are the means around their 10% and 90% points. Its count includes its share of the bonds, so a formally empty shell has one too.", "Energies are from the valence-band top, and states are counted down to −17 eV. A shell may have gaps between its marks, so its centre is a mean and needn't be a level. Weight in a distant band can pull a mark far out, and the centre too.", "The shares of the highest filled and the lowest empty state are means over any states that are degenerate with them. Those within 0.3 eV can differ, since a flatter band nearby can outweigh that state.", "The rest of the states lies in shells that aren't named, such as most elements' outer s, or in no orbital, as between the atoms. Most metals' empty p shells aren't projected on, so their neighbours' counts and shares take in part of that weight.", "The empty d shell of Cs isn't projected on, so the other atoms' shares take in part of that weight.", "These states are calculated without spin–orbit coupling, which would split Br 4p, Cs 5p and Ta 5d.", "The remaining notes are on the crystal's structure and ground state.", "The gap in r²SCAN+rVV10 is typically 20 to 30% too narrow, by our tests."], "values": {"filled_shells": {"Cs 5p": {"electrons_per_atom": 6.0, "centre_eV": -7.53, "lower_mark_eV": -7.8, "upper_mark_eV": -7.3}, "Ta 5d": {"electrons_per_atom": 3.6, "centre_eV": null, "lower_mark_eV": null, "upper_mark_eV": -1.6}, "S 3p": {"electrons_per_atom": 4.9, "centre_eV": -1.16, "lower_mark_eV": -2.2, "upper_mark_eV": -0.1}, "Br 4p": {"electrons_per_atom": 5.8, "centre_eV": -1.42, "lower_mark_eV": -1.8, "upper_mark_eV": -1.0}}, "shares_within_0.3_eV_of_the_valence_band_top_percent": {"S 3p": 96, "Br 4p": 1, "the rest": 4}, "shares_within_0.3_eV_of_the_conduction_band_bottom_percent": {"Ta 5d": 56, "S 3p": 22, "the rest": 22}, "shares_of_the_highest_filled_state_percent": {"S 3p": 97, "the rest": 3}, "shares_of_the_lowest_empty_state_percent": {"Ta 5d": 56, "S 3p": 19, "the rest": 25}}, "structure": {"cell": {"a": 10.5, "b": 11.51, "c": 8.182}, "sites": [["Cs", "2a", 0, 0, 0], ["Cs", "8f", 0.2701, 0.1863, 0.4577], ["Ta", "2b", 0.5, 0, 0.9363], ["S", "4c", 0.3214, 0, 0.0956], ["S", "4e", 0.5, 0.1579, 0.7692], ["Br", "4d", 0, 0.2271, 0.7131]], "relaxed_in": "r²SCAN+rVV10", "starting_structure": "a calculated one from the Alexandria database"}, "ground_state": {"method": "r²SCAN+rVV10", "program": "our DFT code", "energy_above_hull_meV_per_atom": 76, "magnetic_order": "none"}, "notes_on_the_results": {"notes": ["Part of Ta 5d lies far down, among the s bands, which pull its lower mark down to −8.0 eV, and can pull its centre too, which comes out at −2.14 eV, so neither is given as a value.", "The highest energy at which Cs 5p holds most of the states is −7.15 eV, and the next band begins 4.50 eV above that."]}, "run_times": {"this_property": ["Our DFT code, r²SCAN+rVV10 single point with density of states (12 atoms, 48 k-points, 486-point k-mesh for the density of states): 70 s on 16 vCPUs (Intel Xeon)."]}}